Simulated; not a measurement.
{"formula": "CaRu2Ge2", "space_group": "Fddd", "property": "optical response and colour of a metal", "method": {"name": "r²SCAN", "program": "our DFT code", "known_error": "In our tests on 21 metals, its reflectance near 633 nm missed the measured one by 4 percentage points in the median, but by 19 to 28 in copper, TiN and AuAl₂, and in an earlier test by 38 in VN."}, "notes": ["The spectrum is that of independent particles, without local fields or spin–orbit coupling. The free electrons' damping isn't calculated, but taken as 0.1 eV. The transitions between bands are smeared by 0.1 eV, and their lifetimes, which would smooth peaks and dips, are left out.", "A reflectance is a flat surface's at normal incidence, and the colour is that of its mirror reflection in daylight. They and ε are means over polarisations. The film is free-standing and has that mean ε, and the sunlight is AM1.5G. The sphere is far smaller than the wavelength, and a value for a range is a mean over photon energy. The dip is the lowest clear local minimum from 390 to 750 nm, and its place is only rough.", "The lowest plasmon is taken as the first energy at which ε₁ rises through zero with an ε₂ under 2, or under 5 if that zero is sharp. The strongest peak of energy loss can lie far higher. Over 8 eV ε₁ often grazes zero, so the plasmon can be many eV wide, and another zero could have counted. Its energy hasn't been tested against measurement."], "caution": "The crystal's structure or ground state is in some doubt; see the notes after the results.", "structure": {"origin_choice": 2, "cell": {"a": 5.824, "b": 10.252, "c": 13.048}, "sites": [["Ca", "8a", 0.125, 0.125, 0.125], ["Ru", "16g", 0.125, 0.125, 0.5078], ["Ge", "16f", 0.125, 0.4419, 0.125]], "relaxed_in": "r²SCAN", "starting_structure": "a guess, made by putting other elements into another crystal's structure, and relaxing or resizing it with learned potentials"}, "values": {"unscreened_plasma_energy_of_free_electrons_eV": 1.61, "least_unscreened_plasma_energy_over_polarisations_eV": 1.14, "polarisation_of_plasmon_and_onset": "along b", "lowest_plasmon_eV": 17.15, "interband_onset_eV": null, "reflectance_percent": {"450 nm": 45, "550 nm": 42, "633 nm": 41, "650 nm": 41}, "permittivity_at_633_nm": {"ε1": 6.5, "ε2": 13}, "dip_in_reflectance": {"wavelength_nm": 660, "reflectance_percent": 41}, "interband_ε2": {"0.5 eV": 29, "0.75 eV": 23, "1 eV": 22, "1.25 eV": 22, "1.5 eV": 15, "2 eV": 13, "3 eV": 12, "5 eV": 7.2}, "colour_CIELAB": {"L*": 71, "a*": -1, "b*": -3, "C*": 3}, "sunlight_absorbed_by_an_opaque_piece_percent": 54, "daylight_through_a_10_nm_film_percent": 31, "width_of_hyperbolic_range_eV": 0.13, "absorption_of_a_small_sphere_in_water_um2_per_um3": {"400 to 700 nm": 14, "700 to 1350 nm": 6.7}, "mean_interband_ε2_from_800_to_2500_nm": 21}, "ground_state": {"method": "r²SCAN", "program": "our DFT code", "energy_above_hull_meV_per_atom": 37, "magnetic_order": "none"}, "repeats": [{"of": "a metal's optical spectrum", "report": ["Where the record gives no value, any figure that this repeat has for it isn't a value either.", "Optical spectrum by independent particles, in VASP with r²SCAN, on the structure that r²SCAN relaxed in our DFT code, without local fields or spin–orbit coupling. It takes from our DFT code what the highest bands add to ε₁. The free electrons' damping isn't calculated, but taken as 0.1 eV. VASP smears the transitions by 0.25 eV, against 0.1 in our DFT code, so more of the lowest ones' absorption can show at 0.5 eV.", "The free electrons' plasma energy is 1.87 eV (1.5 along a, 2.4 along b and 1.6 along c). The plasmon is given for light polarised along b, where the crystal conducts best. That polarisation's ε₁ first rises through zero at 1.03 eV, but with an ε₂ of 11 that is too damped to count as a plasmon. The lowest zero that is sharp, or has little loss, is the plasmon at 17.14 eV.", "The transitions between bands give a mean ε₂ of 34 at 0.5 eV, 22 at 1 eV, 13 at 2 eV, 12 at 3 eV and 7.2 at 5 eV. For light polarised along b, their ε₂ is already over 1 at 0.3 eV, the lowest energy that is looked at, so no onset is given. A clear window, in which it stays under 1 just above the plasmon, is looked for only where the plasmon lies under 5 eV.", "At 633 nm (1.96 eV) the mean ε is 6.1 + 13i, which carries no surface plasmon at this wavelength, so that the quality −ε₁/ε₂ counts as 0, and a flat surface reflects 42%, as a mean over polarisations. By axis, ε is 5.8 + 13i along a, 9.4 + 8.0i along b and 3.0 + 19i along c. By axis it reflects 41% along a, 34% along b and 50% along c, a contrast of 16 points.", "It reflects 45% at 450 nm, 43% at 550 nm and 42% at 650 nm. In daylight that is a lightness L* of 71, with a* = −1 (red is positive and green negative) and b* = −2 (yellow is positive and blue negative), for a chroma of 2.", "An opaque piece absorbs 54% of sunlight (AM1.5G), and a free film 10 nm thick, with its ε averaged over directions, would pass 31% of daylight.", "A sphere of it in water, far smaller than the wavelength, has a cross-section for absorption, in μm² for each μm³, of 14 from 400 to 700 nm and 6.6 from 700 to 1350 nm, as means over photon energy. It has no strong, clear peak between 0.5 and 5 eV, but rises to 47 by 5 eV. The sphere's plasmon needs ε₁ near −3.5 and a small ε₂.", "From 800 to 2500 nm the transitions between bands give a mean ε₂ of 22. Within that range their ε₂ is 34 at 0.5 eV, 23 at 0.75 eV, 22 at 1 eV, 20 at 1.25 eV and 16 at 1.5 eV.", "From 2.82 eV to 3.92 eV, ε₁ is negative for one polarisation and positive for another, and that is the widest of several such stretches. But to count as hyperbolic it has to be larger in size than ε₂ in both, and no such range is 0.05 eV wide. Within that stretch it comes nearest at 3.49 eV, where ε is 1.7 + 6.1i along a, 2.5 + 12i along b and −2.6 + 9.5i along c.", "These values are from the mean of the spectra on several k-meshes, whose plasma energies are 1.8, 1.9 and 1.9 eV."]}], "notes_on_the_results": {"notes": ["The free electrons' plasma energy is 1.61 eV (1.1 along a, 2.2 along b and 1.3 along c). The plasmon is given for light polarised along b, where the crystal conducts best. That polarisation's ε₁ first rises through zero at 0.99 eV, but with an ε₂ of 11 that is too damped to count as a plasmon. The lowest zero that is sharp, or has little loss, is the plasmon at 17.15 eV.", "For light polarised along b, the ε₂ of the transitions between bands is already over 1 at 0.3 eV, the lowest energy that is looked at, so no onset is given. A clear window, in which it stays under 1 just above the plasmon, is looked for only where the plasmon lies under 5 eV.", "At 633 nm, by axis, ε is 5.4 + 12i along a, 9.9 + 7.5i along b and 4.2 + 19i along c. Depending on the polarisation, it reflects 40% along a, 33% along b and 50% along c, a contrast of 16 points by the unrounded values.", "The absorption of a small sphere of it in water has no strong, clear peak between 0.5 and 5 eV, but rises to 47 μm² per μm³ by 5 eV. The sphere's plasmon needs ε₁ near −3.5 and a small ε₂.", "From 0.55 eV to 0.68 eV the crystal is hyperbolic: ε₁ is negative for one polarisation and positive for another, and in both larger in size than ε₂. The loss matters least at 0.60 eV, where ε is 21 + 18i along a, −31 + 22i along b and 23 + 28i along c. Its lower end is set by the positive ε₁, and just beyond it ε is 16 + 17i along a. Its upper end is set by the positive ε₁, and just beyond it ε is 23 + 23i along a.", "The remaining notes are on the crystal's structure and ground state.", "The crystal lies 37 meV per atom above another structure of this formula, one from the Materials Project in space group I4/mmm."]}, "run_times": {"this_property": ["Our DFT code, r²SCAN single point with independent-particle optics (10 atoms, 360 k-points, 158 bands, k·p interpolation between the k-points): 3.0 min on 4 vCPUs (Intel Xeon)."]}}